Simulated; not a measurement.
{"formula": "Sn4SI6", "space_group": "C2/m", "property": "spin–orbit splittings at the band edges", "method": {"name": "r²SCAN with spin–orbit coupling", "program": "dft", "known_error": "In our tests on 11 semiconductors with no atom heavier than tellurium, r²SCAN's split-off energies were typically 5% under the measured ones (in Carrier and Wei, arXiv:cond-mat/0403409), while its gaps are usually too narrow, and its spin splittings have had only one test against measurement (Sakano et al., arXiv:1205.3005)."}, "notes": ["The bands, and so the gap, were made self-consistent with spin–orbit coupling, with no atom moved.", "The crystal has an inversion, which with time reversal keeps every level twofold, so no band's spins are split.", "Coordinates of k are in the reciprocal axes of the conventional cell.", "The remaining notes are on the crystal's structure and ground state.", "The gap of a halide in r²SCAN+rVV10 is typically 25 to 35% too narrow, by our tests.", "With spin–orbit coupling a gap in r²SCAN+rVV10 is usually too narrow, so it needn't be nearer the real one than the gap without."], "caution": "The crystal's structure or ground state is in some doubt; see the notes after the results.", "structure": {"cell": {"a": 14.187, "b": 4.409, "c": 25.246, "beta": 93.5}, "sites": [["Sn", "4i", 0.0359, 0, 0.2161], ["Sn", "4i", 0.1306, 0, 0.4834], ["Sn", "4i", 0.2048, 0, 0.6457], ["Sn", "4i", 0.2783, 0, 0.084], ["S", "4i", 0.2768, 0, 0.5518], ["I", "4i", 0.0611, 0, 0.899], ["I", "4i", 0.1377, 0, 0.3347], ["I", "4i", 0.3197, 0, 0.8179], ["I", "4i", 0.3568, 0, 0.9744], ["I", "4i", 0.3979, 0, 0.2519], ["I", "4i", 0.4307, 0, 0.4176]], "relaxed_in": "r²SCAN+rVV10", "starting_structure": "a measured one from the Crystallography Open Database"}, "values": {"r²SCAN_gap_without_the_coupling_eV": 1.41, "r²SCAN_gap_with_the_coupling_eV": 1.29, "valence_top_at": "near k = (0.01, 0.21, 0.48)", "conduction_bottom_at": "zone-boundary point k = (1, 0, 0)", "valence_spin_splitting_meV": 0, "valence_spin_splitting_coefficient_α_eV_Å": 0, "conduction_spin_splitting_meV": 0, "conduction_spin_splitting_coefficient_α_eV_Å": 0}, "ground_state": {"method": "r²SCAN+rVV10", "program": "dft", "energy_above_hull_meV_per_atom": 4, "magnetic_order": "none"}, "notes_on_the_results": {"notes": ["Without the coupling, neither edge is a threefold level that lies clear of the other bands, so no split-off energy is given.", "The remaining notes are on the crystal's structure and ground state.", "The ground state's band edges weren't searched for again with spin–orbit coupling, so its gap with that may be too wide."]}, "run_times": {"this_property": ["r²SCAN single point (22 atoms, 15 k-points): 17 s on 4 vCPUs (Intel Xeon).", "r²SCAN single point (22 atoms, 48 k-points): 12 s on 16 vCPUs (AMD EPYC).", "r²SCAN single point with band energies, 4 runs (22 atoms, 15 k-points): from 15 s (bands at 18 k-points) to 22 s (bands at 43 k-points) on 16 vCPUs (AMD EPYC), summing to 73 s.", "r²SCAN+SOC single point with band energies (22 atoms, 15 k-points, with a search for the band edges over many further k-points): 32 s on 16 vCPUs (AMD EPYC).", "Together these used 32 vCPU-minutes."]}}